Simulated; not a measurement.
{"formula": "Mn2TiO4", "space_group": "P4_322", "property": "relaxed structure and formation energy", "method": {"name": "r²SCAN+U (U = 1.7 eV on Mn and 1.4 eV on Ti)", "program": "dft", "known_error": "On oxides and halides with a U in our tests, it missed measured formation enthalpies by 0.03 eV per atom and volumes by 1% on average. Its competing phases and elements may have used any of our builds. Put on one zero, their energies agreed within 0.13 meV per atom in nine of ten, but about one magnetic run in fifty ended in another state."}, "notes": ["A learned potential took the relaxation's first steps, and DFT finished it. No distortion of lower symmetry was looked for, except any that an order of spins or orbitals brings, so the crystal may be unstable against one.", "The hull is built from a list of measured and predicted phases of these elements, in the same method. Most of those were relaxed by a learned potential and then loosely by DFT, which in a few left the potential's cell as it was.", "The energies of the metals with a U, and of O₂, F₂ and Cl₂, each have a shift that is fitted to measured formation enthalpies.", "A label such as Mn1 counts that element's sites, in the structure's order.", "The formation energy is relative to Mn's fitted energy, Ti's fitted energy and O₂'s fitted energy.", "In our tests on oxides of divalent Mn or Ni, the gap in r²SCAN with a U was mostly too narrow, by up to 1.8 eV.", "r²SCAN+U can choose the wrong magnetic order, or give one to a crystal that really has none."], "values": {"formation_energy_eV_per_atom": -2.592, "energy_above_hull_meV_per_atom": 0, "band_gap_eV": 1.78, "gap_is_direct": false, "least_direct_gap_eV": 1.93, "density_g_per_cm3": 4.51, "volume_Å3_per_atom": 11.67, "magnetic_order": "ferrimagnetic", "kind_of_order_is_decided_in_this_method": true, "net_moment_μB_per_formula_unit": 0.0, "dimensions_of_bonding": 3, "is_polar": false, "nearest_neighbours_Å": {"Ti–O": 1.91, "Mn–O": 2.06}, "neighbours": {"Mn1": "6 O (2 at 2.15, 2 at 2.19 and 2 at 2.20 Å) [MnO₆ octahedron, angles 79 to 103°]", "Mn2": "4 O at 2.06 Å [MnO₄ tetrahedron]", "Ti": "6 O (2 at 1.91, 2 at 1.98 and 2 at 2.06 Å) [TiO₆ octahedron, angles 80 to 95°]", "O1": "1 Ti at 1.91 Å and 3 Mn (1 at 2.06, 1 at 2.15 and 1 at 2.19 Å)", "O2": "2 Ti at 1.98 and 2.06 Å and 2 Mn at 2.06 and 2.20 Å"}, "shortest_distances_of_other_pairs_Å": {"Mn–Ti": 3.04, "Mn–Mn": 3.08, "Ti–Ti": 3.09}, "lowest_mixture_of_other_formulas": [{"formula": "MnTiO3", "space_group": "R-3", "share_of_atoms": 0.714, "formation_energy_eV_per_atom": -2.84, "structure_is_from": "the Materials Project"}, {"formula": "MnO", "space_group": "Fm-3m", "share_of_atoms": 0.286, "formation_energy_eV_per_atom": -1.97, "structure_is_from": "the Materials Project"}], "energy_above_that_mixture_meV_per_atom": 0}, "measured": ["Measured: density 4.49 g/cm³ (α, slowly cooled).", "Measured: density 4.49 g/cm³ (α).", "Measured: formation enthalpy -1750 kJ/mol (tetragonal, 298 K).", "Measured on Mn2TiO4 (β, Fd-3m): saturation moment per atom 0.071 μB.", "Measured on Mn2TiO4 (spinel, Fd-3m): saturation moment per atom 0.071 μB (4.2 K, saturation).", "Measured on Mn2TiO4 (inverse spinel, Fd-3m): saturation moment per atom 0.071 μB (0 K).", "Measured: volume 11.64 Å³/atom (diffraction)."], "structure": {"cell": {"a": 6.168, "c": 8.59}, "sites": [["Mn", "4a", 0, 0.2528, 0], ["Mn", "4c", 0.2512, 0.2512, 0.625], ["Ti", "4b", 0.5, 0.245, 0], ["O", "8d", 0.0354, 0.2716, 0.2538], ["O", "8d", 0.2702, 0.4845, 0.0209]], "relaxed_in": "r²SCAN+U (U = 1.7 eV on Mn and 1.4 eV on Ti)", "before_relaxation": {"source": "a calculated one from the Materials Project", "space_group": "P4_322", "cell": {"a": 6.148, "c": 8.591}, "sites": [["Mn", "4a", 0, 0.2522, 0], ["Mn", "4c", 0.2509, 0.2509, 0.625], ["Ti", "4b", 0.5, 0.2455, 0], ["O", "8d", 0.0343, 0.27, 0.2526], ["O", "8d", 0.2692, 0.4858, 0.0202]]}}, "notes_on_the_results": {"notes": ["Through its 6 O, Mn1 shares edges with 2 Mn and 4 Ti, and corners with 6 Mn (Mn–O–Mn 114 to 120°). Through its 4 O, Mn2 shares corners with 6 Mn (Mn–O–Mn 114 to 120°) and 6 Ti. Through its 6 O, Ti shares edges with 4 Mn and 2 Ti, and corners with 6 Mn.", "Another structure of this formula, one built by analogy with a form of Fe₂TiO₄, in space group C2/c, lies 15 meV per atom above the crystal.", "The relaxed crystal is itself among the listed phases, one from the Materials Project, and the Materials Project or the COD lists a sample in its space group.", "Occupations of the d shells' natural orbitals, out of 1 for each spin, with U = 1.7 eV on Mn and 1.4 eV on Ti: Mn1, majority 1.00 × 2, 0.99 × 3 and minority 0.10 × 2, 0.04, 0.03 × 2; Mn2, majority 1.00 × 2, 0.98 × 3 and minority 0.08, 0.07 × 2, 0.04, 0.03; Ti, majority 0.30 × 2, 0.18, 0.17 × 2 and minority 0.29 × 2, 0.17, 0.16, 0.15.", "The band gap runs from the top of the valence bands at Γ in the spin of the positive moments to the bottom of the conduction bands at Γ in the other. The least direct gap within one spin lies at Γ."]}, "run_times": {"relaxation_and_ground_state": ["The learned potential PET-OMat, first guess at the structure, which DFT may not use (28 atoms): 8 s on 4 vCPUs (Intel Xeon).", "r²SCAN+U single point, 36 runs (spin-polarised): from 16 s (28 atoms, 32 k-points, light settings) to 4.8 min (56 atoms, 16 k-points, light settings) on 4 vCPUs, summing to 35 min.", "r²SCAN+U single point (56 atoms, 90 k-points, spin-polarised): 6 s on one H100 GPU.", "r²SCAN+U relaxation, 3 runs (spin-polarised, 6 steps): from 74 s (28 atoms, 36 k-points) to 2.3 min (56 atoms, 18 k-points) on 4 vCPUs, summing to 4.8 min.", "r²SCAN+U single point with band energies, 2 runs (28 atoms, 180 k-points, spin-polarised): 62 s (bands at 3 k-points) and 2.9 min (bands at 42 k-points) on 4 vCPUs.", "Together these used 2.9 vCPU-hours and 6 s of an H100."]}}